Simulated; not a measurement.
{"formula": "KMnCl3·2H2O", "space_group": "P-1", "property": "infrared spectrum", "method": {"name": "r²SCAN+U (U = 1.7 eV on Mn), from the harmonic vibrations at Γ and the Born charges, with those charges from Berry phases, and with the electronic permittivity in HSE06", "program": "dft", "known_error": "In our tests of r²SCAN on 200 measured infrared and Raman lines of 41 crystals, half of the frequencies were within 1.6% and nine in ten within 7%, soft ones worst, but no intensity was compared with a measurement; none of those tests was on a magnet."}, "notes": ["In our tests HSE06's electronic permittivity was 5% below the measured one in MnO, and 7 to 25% below PBEsol+U's in four oxides.", "By symmetry, the optical modes are 33Ag, seen in Raman spectra alone; and 30Au, seen in infrared spectra alone.", "Only a few kinds of bond are examined in naming a mode's motion, so it may also stretch others.", "The lines are at their harmonic, transverse frequencies. Stability away from Γ wasn't calculated. Intensities are areas, averaged over directions and for a mole of the formula as it's written. A relative one has the largest as 100, and is null where symmetry forbids the line. Only the main shares of the kinetic energy are given.", "Harmonic stretches of bonds to H lie several per cent above the real ones.", "The remaining notes are on the crystal's structure and ground state.", "In our tests on five chlorides and bromides, the gap in r²SCAN with a U was up to 1.5 eV too narrow.", "r²SCAN+U can choose the wrong magnetic order, or give one to a crystal that really has none."], "caution": "Some of these results are doubtful; see the notes after them.", "values": {"infrared_active_lines": 30, "strongest_line_cm-1": 3538, "its_intensity_km_per_mol": 1955, "total_intensity_km_per_mol": 6889, "highest_polar_longitudinal_frequency_cm-1": 3581, "lines": [{"frequency_cm-1": 40, "symmetry": "Ag", "relative_intensity": null, "raman_active": true, "kinetic_energy": "Cl 50%, K 30%"}, {"frequency_cm-1": 61, "symmetry": "Ag", "relative_intensity": null, "raman_active": true, "kinetic_energy": "K 50%, Cl 27%, Mn 16%"}, {"frequency_cm-1": 65, "symmetry": "Au", "relative_intensity": 0, "raman_active": false, "kinetic_energy": "K 42%, Cl 40%"}, {"frequency_cm-1": 67, "symmetry": "Au", "relative_intensity": 0, "raman_active": false, "kinetic_energy": "Cl 51%, O 26%, K 20%"}, {"frequency_cm-1": 69, "symmetry": "Ag", "relative_intensity": null, "raman_active": true, "kinetic_energy": "Cl 49%, K 36%"}, {"frequency_cm-1": 76, "symmetry": "Au", "relative_intensity": 2, "raman_active": false, "kinetic_energy": "Cl 57%, K 34%"}, {"frequency_cm-1": 77, "symmetry": "Ag", "relative_intensity": null, "raman_active": true, "kinetic_energy": "Cl 42%, Mn 26%, O 19%"}, {"frequency_cm-1": 79, "symmetry": "Ag", "relative_intensity": null, "raman_active": true, "kinetic_energy": "Cl 67%, O 20%"}, {"frequency_cm-1": 87, "symmetry": "Ag", "relative_intensity": null, "raman_active": true, "kinetic_energy": "Cl 51%, K 29%"}, {"frequency_cm-1": 95, "symmetry": "Au", "relative_intensity": 1, "raman_active": false, "kinetic_energy": "Cl 49%, K 33%"}, {"frequency_cm-1": 107, "symmetry": "Ag", "relative_intensity": null, "raman_active": true, "kinetic_energy": "Mn 34%, K 30%, O 20%"}, {"frequency_cm-1": 108, "symmetry": "Au", "relative_intensity": 2, "raman_active": false, "kinetic_energy": "Cl 42%, K 35%"}, {"frequency_cm-1": 112, "symmetry": "Ag", "relative_intensity": null, "raman_active": true, "kinetic_energy": "Cl 36%, O 28%, K 19%"}, {"frequency_cm-1": 125, "symmetry": "Ag", "relative_intensity": null, "raman_active": true, "kinetic_energy": "Cl 58%, Mn 24%"}, {"frequency_cm-1": 126, "symmetry": "Au", "relative_intensity": 0, "raman_active": false, "kinetic_energy": "K 37%, Cl 26%, Mn 23%"}, {"frequency_cm-1": 126, "symmetry": "Ag", "relative_intensity": null, "raman_active": true, "kinetic_energy": "Cl 59%"}, {"frequency_cm-1": 131, "symmetry": "Au", "relative_intensity": 3, "raman_active": false, "kinetic_energy": "Cl 56%, O 18%"}, {"frequency_cm-1": 139, "symmetry": "Ag", "relative_intensity": null, "raman_active": true, "kinetic_energy": "Cl 51%, K 37%"}, {"frequency_cm-1": 145, "symmetry": "Au", "relative_intensity": 3, "raman_active": false, "kinetic_energy": "Cl 55%, O 18%, K 16%"}, {"frequency_cm-1": 147, "symmetry": "Ag", "relative_intensity": null, "raman_active": true, "kinetic_energy": "Cl 51%, O 26%, K 16%"}, {"frequency_cm-1": 148, "symmetry": "Au", "relative_intensity": 4, "raman_active": false, "kinetic_energy": "Cl 56%, O 17%"}, {"frequency_cm-1": 160, "symmetry": "Au", "relative_intensity": 1, "raman_active": false, "kinetic_energy": "O 41%, Cl 41%"}, {"frequency_cm-1": 161, "symmetry": "Ag", "relative_intensity": null, "raman_active": true, "kinetic_energy": "O 38%, Cl 38%, Mn 16%"}, {"frequency_cm-1": 168, "symmetry": "Ag", "relative_intensity": null, "raman_active": true, "kinetic_energy": "Cl 42%, O 37%"}, {"frequency_cm-1": 171, "symmetry": "Au", "relative_intensity": 0, "raman_active": false, "kinetic_energy": "O 39%, Cl 34%, Mn 20%"}, {"frequency_cm-1": 180, "symmetry": "Au", "relative_intensity": 0, "raman_active": false, "kinetic_energy": "O 43%, Cl 40%"}, {"frequency_cm-1": 185, "symmetry": "Ag", "relative_intensity": null, "raman_active": true, "kinetic_energy": "Cl 48%, O 41%"}, {"frequency_cm-1": 192, "symmetry": "Ag", "relative_intensity": null, "raman_active": true, "kinetic_energy": "O 59%, Cl 21%", "motion": "shifts H₂O groups"}, {"frequency_cm-1": 196, "symmetry": "Au", "relative_intensity": 1, "raman_active": false, "kinetic_energy": "Cl 51%, O 29%"}, {"frequency_cm-1": 201, "symmetry": "Au", "relative_intensity": 2, "raman_active": false, "kinetic_energy": "O 34%, Cl 31%, Mn 29%"}, {"frequency_cm-1": 206, "symmetry": "Ag", "relative_intensity": null, "raman_active": true, "kinetic_energy": "Cl 59%, O 23%"}, {"frequency_cm-1": 223, "symmetry": "Au", "relative_intensity": 5, "raman_active": false, "kinetic_energy": "Cl 58%, O 20%, Mn 19%"}, {"frequency_cm-1": 225, "symmetry": "Ag", "relative_intensity": null, "raman_active": true, "kinetic_energy": "Cl 53%, Mn 30%"}, {"frequency_cm-1": 229, "symmetry": "Au", "relative_intensity": 10, "raman_active": false, "kinetic_energy": "Cl 61%, Mn 19%, O 18%"}, {"frequency_cm-1": 241, "symmetry": "Ag", "relative_intensity": null, "raman_active": true, "kinetic_energy": "Cl 65%, Mn 19%"}, {"frequency_cm-1": 310, "symmetry": "Au", "relative_intensity": 0, "raman_active": false, "kinetic_energy": "O 78%", "motion": "shifts H₂O groups"}, {"frequency_cm-1": 321, "symmetry": "Ag", "relative_intensity": null, "raman_active": true, "kinetic_energy": "O 74%", "motion": "shifts H₂O groups"}, {"frequency_cm-1": 345, "symmetry": "Au", "relative_intensity": 3, "raman_active": false, "kinetic_energy": "O 61%, Mn 23%", "motion": "shifts H₂O groups"}, {"frequency_cm-1": 355, "symmetry": "Ag", "relative_intensity": null, "raman_active": true, "kinetic_energy": "O 64%, Mn 23%", "motion": "shifts H₂O groups"}, {"frequency_cm-1": 422, "symmetry": "Au", "relative_intensity": 3, "raman_active": false, "kinetic_energy": "H 91%", "motion": "turns H₂O groups"}, {"frequency_cm-1": 474, "symmetry": "Ag", "relative_intensity": null, "raman_active": true, "kinetic_energy": "H 95%", "motion": "turns H₂O groups"}, {"frequency_cm-1": 479, "symmetry": "Au", "relative_intensity": 7, "raman_active": false, "kinetic_energy": "H 94%", "motion": "turns H₂O groups"}, {"frequency_cm-1": 531, "symmetry": "Ag", "relative_intensity": null, "raman_active": true, "kinetic_energy": "H 95%", "motion": "turns H₂O groups"}, {"frequency_cm-1": 558, "symmetry": "Au", "relative_intensity": 9, "raman_active": false, "kinetic_energy": "H 94%", "motion": "turns H₂O groups"}, {"frequency_cm-1": 586, "symmetry": "Ag", "relative_intensity": null, "raman_active": true, "kinetic_energy": "H 95%", "motion": "turns H₂O groups"}, {"frequency_cm-1": 616, "symmetry": "Au", "relative_intensity": 5, "raman_active": false, "kinetic_energy": "H 94%", "motion": "turns H₂O groups"}, {"frequency_cm-1": 620, "symmetry": "Ag", "relative_intensity": null, "raman_active": true, "kinetic_energy": "H 94%", "motion": "turns H₂O groups"}, {"frequency_cm-1": 655, "symmetry": "Au", "relative_intensity": 13, "raman_active": false, "kinetic_energy": "H 91%", "motion": "turns H₂O groups"}, {"frequency_cm-1": 666, "symmetry": "Ag", "relative_intensity": null, "raman_active": true, "kinetic_energy": "H 94%", "motion": "turns H₂O groups"}, {"frequency_cm-1": 684, "symmetry": "Au", "relative_intensity": 2, "raman_active": false, "kinetic_energy": "H 96%", "motion": "turns H₂O groups"}, {"frequency_cm-1": 710, "symmetry": "Ag", "relative_intensity": null, "raman_active": true, "kinetic_energy": "H 92%", "motion": "turns H₂O groups"}, {"frequency_cm-1": 1630, "symmetry": "Au", "relative_intensity": 11, "raman_active": false, "kinetic_energy": "H 93%", "motion": "bends H₂O groups"}, {"frequency_cm-1": 1640, "symmetry": "Ag", "relative_intensity": null, "raman_active": true, "kinetic_energy": "H 93%", "motion": "bends H₂O groups"}, {"frequency_cm-1": 1645, "symmetry": "Ag", "relative_intensity": null, "raman_active": true, "kinetic_energy": "H 93%", "motion": "bends H₂O groups"}, {"frequency_cm-1": 1645, "symmetry": "Au", "relative_intensity": 5, "raman_active": false, "kinetic_energy": "H 93%", "motion": "bends H₂O groups"}, {"frequency_cm-1": 3463, "symmetry": "Ag", "relative_intensity": null, "raman_active": true, "kinetic_energy": "H 95%", "motion": "stretches O–H"}, {"frequency_cm-1": 3470, "symmetry": "Au", "relative_intensity": 95, "raman_active": false, "kinetic_energy": "H 95%", "motion": "stretches O–H"}, {"frequency_cm-1": 3508, "symmetry": "Ag", "relative_intensity": null, "raman_active": true, "kinetic_energy": "H 96%", "motion": "stretches O–H symmetrically"}, {"frequency_cm-1": 3518, "symmetry": "Au", "relative_intensity": 29, "raman_active": false, "kinetic_energy": "H 96%", "motion": "stretches O–H symmetrically"}, {"frequency_cm-1": 3538, "symmetry": "Au", "relative_intensity": 100, "raman_active": false, "kinetic_energy": "H 93%", "motion": "stretches O–H"}, {"frequency_cm-1": 3539, "symmetry": "Ag", "relative_intensity": null, "raman_active": true, "kinetic_energy": "H 94%", "motion": "stretches O–H"}, {"frequency_cm-1": 3557, "symmetry": "Ag", "relative_intensity": null, "raman_active": true, "kinetic_energy": "H 93%", "motion": "stretches O–H antisymmetrically"}, {"frequency_cm-1": 3560, "symmetry": "Au", "relative_intensity": 32, "raman_active": false, "kinetic_energy": "H 93%", "motion": "stretches O–H antisymmetrically"}]}, "structure": {"cell": {"a": 6.412, "b": 6.916, "c": 9.269, "alpha": 69.12, "beta": 88.93, "gamma": 67.57}, "sites": [["K", "2i", 0.0824, 0.1414, 0.1967], ["Mn", "2i", 0.3792, 0.4673, 0.3248], ["O", "2i", 0.267, 0.2149, 0.4808], ["O", "2i", 0.4691, 0.7384, 0.166], ["H", "2i", 0.1056, 0.2653, 0.4927], ["H", "2i", 0.3452, 0.0938, 0.5805], ["H", "2i", 0.3753, 0.2775, 0.8131], ["H", "2i", 0.4537, 0.7529, 0.0573], ["Cl", "2i", 0.0027, 0.3442, 0.8341], ["Cl", "2i", 0.243, 0.7037, 0.4978], ["Cl", "2i", 0.4404, 0.7993, 0.812]], "relaxed_in": "r²SCAN+U (U = 1.7 eV on Mn)", "starting_structure": "a measured one from the Crystallography Open Database"}, "ground_state": {"method": "r²SCAN+U", "program": "dft", "energy_above_hull_meV_per_atom": 0, "magnetic_order": "ferromagnetic", "kind_of_order_is_decided_in_this_method": false}, "notes_on_the_results": {"notes": ["The second strongest line, at 3470 cm⁻¹, is 95% as strong as the strongest, so a small error could make them change places.", "The Born charges, as means over directions and each element's atoms, are 1.19 for K, 2.23 for Mn, −1.17 for O, 0.59 for H and −1.14 for Cl. A line's dipole needn't follow from the mean Born charges, since their principal values run from −1.40 to −0.80 for O, from 0.27 to 1.24 for H and from −1.60 to −0.74 for Cl.", "The remaining notes are on the crystal's structure and ground state.", "The magnetic order is undecided, since the lowest states are too close to rank with confidence.", "The gap depends on the order: in r²SCAN+U and on the same k-points, another state, with opposed spins and no net moment, has a gap that is 0.22 eV wider."]}, "run_times": {"this_property": ["r²SCAN+U finite-difference Γ-point phonons with their ground state (22 atoms, 36 k-points, spin-polarised): 10 min on 16 vCPUs (AMD EPYC).", "r²SCAN+U single point with Berry-phase polarisation, 67 runs (22 atoms, 48 k-points, spin-polarised): 12 to 28 s each on 16 vCPUs (AMD EPYC), summing to 19 min.", "HSE06 single point (22 atoms, 12 k-points, spin-polarised): 25 s on 16 vCPUs (AMD EPYC).", "HSE06 DFPT permittivity and Born charges with their ground state (22 atoms, 12 k-points, further k-points of its own for the field's response, spin-polarised): 3.2 min on 32 vCPUs (AMD EPYC).", "Together these used 9.6 vCPU-hours."]}}